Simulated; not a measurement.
{"formula": "Sr2Zr3O8", "space_group": "C2/m", "property": "point defect", "of": {"defect": "Cl on O's site", "site": ["O", "4i", 0.3972, 0, 0.5465]}, "method": {"name": "r²SCAN supercell at one k-point, searched from several starting structures in PBEsol, relaxed in VASP, given its energies by single points in our DFT code, corrected for its size, and set against HSE06's band edges", "program": "VASP 6.6.1 for the supercells' structures, with our DFT code for their energies, our DFT code for the band edges and the permittivity, and pydefect 0.10.1 for the correction", "known_error": "Twenty donors' levels were 0.15 eV from measured ones on average, but the seven deeper than 0.1 eV were 0.4 off and the worst 1.4; formation energies were 0.5 eV off for Schottky and Frenkel pairs, nearly all in halides, and a like calculation of neutral oxygen vacancies was 0.8 eV off. All those tests but the oxygen vacancies' had VASP's energies for the supercells, and not our DFT code's. The cells weren't relaxed again in our DFT code, which would usually change the energies only slightly. A capture's relaxation and emission peak are more sensitive to that."}, "notes": ["Charges from +1 to −1 were calculated, in a supercell of 65 atoms whose images lie 10.0 Å apart. There, at one mean-value k-point, away from Γ, VASP relaxed twelve defect structures with PBEsol, and then, with r²SCAN, the best at each charge that the defect held. A relaxation stops, often at its first step in the second functional, once it is predicted to gain under 4 meV more in the first or 8 meV in the second, and that gain is counted. One that runs out of steps may have up to 50 meV left. The size correction (after Kumagai and Oba) uses a static permittivity of 9.8 to 19.8 by axis. Of three sites it is on the one that is lowest at a charge of +1, by 0.35 and 0.54 eV in PBEsol. Its other charges were started only there, and on another site its levels may differ.", "The remaining notes are on the crystal's structure and ground state.", "The gap in r²SCAN is typically 20 to 30% too narrow, by our tests."], "caution": "Some of these results are doubtful; see the notes after them.", "structure": {"cell": {"a": 11.857, "b": 6.581, "c": 5.492, "beta": 110.93}, "sites": [["Sr", "4i", 0.2801, 0, 0.842], ["Zr", "2a", 0, 0, 0], ["Zr", "4h", 0, 0.2631, 0.5], ["O", "4i", 0.0966, 0, 0.4079], ["O", "4i", 0.3972, 0, 0.5465], ["O", "8j", 0.1037, 0.2163, 0.8916]], "relaxed_in": "r²SCAN", "starting_structure": "a guess, made by putting other elements into a structure that a learned potential had relaxed, and scaling its cell"}, "values": {"host_band_gap_eV": 5.5, "stable_charges": [1, 0], "further_charges_may_be_stable": true, "transition_levels": [{"charges": "+1/0", "above_valence_band_eV": 4.71, "below_conduction_band_eV": 0.79, "kind": "electron localised at the defect"}], "formation_energy_with_fermi_level_at_valence_band_top_eV": {"+1": -3.34, "0": 1.37}, "formation_energy_with_fermi_level_in_mid_gap_eV": -0.59, "growth_for_these_energies": {"favours_the_defect": "most", "chemical_potentials_from_elements_at_0_K_eV": {"Cl": -3.65, "O": -5.44}, "in_equilibrium_with": ["the phases into which the crystal would decompose, in its place", "solid SrZrO₃ from the Materials Project", "solid SrCl₂ from the Materials Project", "solid ZrO (structure by analogy)"]}, "unpaired_electrons": {"+1": 0, "0": 1}, "capture_of_a_carrier": {"charge_before": 0, "captures": "hole", "zero_phonon_line_eV": 4.71, "relaxation_energy_eV": 1.14, "mean_phonon_energy_meV": 61, "huang_rhys_factor": 18.8, "classical_barrier_to_nonradiative_capture_eV": 2.78, "emission_peak_if_radiative_eV": 3.57, "emission_width_at_300_K_eV": 0.68}}, "ground_state": {"method": "r²SCAN", "program": "our DFT code", "energy_above_hull_meV_per_atom": 62, "magnetic_order": "none"}, "notes_on_the_results": {"notes": ["Aligned by the mean electrostatic potential, HSE06's valence-band top lies 0.73 eV below r²SCAN's, and its conduction-band bottom 0.35 eV above r²SCAN's, whose gap is 4.42 eV with the supercell's settings. Unless it is said below, a deep level stays put while those edges move, so its depth changes by that edge's shift.", "The formation energies and levels are from single points in our DFT code with r²SCAN, at the same k-point, on the structures that VASP relaxed: the perfect cell's and the defect's at a charge of +1, and also as the trapped electron distorts it. The elements' energies are our DFT code's too, as the chemical potentials are. The structures, the spins, the orbitals that decide which states count and the relaxation that follows a capture are VASP's. So are r²SCAN's own gap and band edges above, and the energy by which the perfect crystal traps a carrier, which therefore compares only roughly with the energies here.", "At the level (+1/0) the electron is localised on a pair of Zr that were 3.17 Å apart. Its energy is taken from the orbital that it fills, in the distorted cell with that orbital empty, since r²SCAN would spread it out, and moves with the conduction-band bottom from r²SCAN to HSE06. It isn't known whether the defect can turn negative, since no starting structure put a second electron into the first one's distortion.", "At a charge of +1, it has 2 Zr at 2.63 Å, 2 Sr at 2.81 to 3.31 Å and 4 O at 2.86 to 3.07 Å, where O had 2 Zr at 2.05 Å, 1 Sr at 2.48 Å and 3 O at 2.66 to 3.04 Å, and lies 0.6 Å off the site. At a charge of 0 the defect has the localised electron. It is shared by two Zr, which close from 3.17 to 2.98 Å and hold 50% and 26% of its orbital.", "These energies put the crystal 62 meV per atom above its competing phases of other formulas, so it is taken as level with them, which narrows the chemical potentials' range or fixes them.", "At a charge of 0 the defect can capture a hole from the valence-band top, which frees 4.71 eV. The atoms then move, by 2.2 amu^½ Å in mass-weighted distance, and give 1.14 eV to phonons, so the emission peaks at 3.57 eV. Of that relaxation, 0.37 eV is the correction for the cell's size, mostly for the ions' polarisation beyond it. The motion and its forces are only those within the cell. By the forces that set off that motion, the phonons' mean energy is 61 meV, and so the Huang–Rhys factor is 19. That makes the band 0.62 eV wide at half its height in the cold, and 0.68 eV at 300 K. The two states' parabolas cross 2.8 eV up, which is the classical barrier to capture without light. Any error in HSE06's gap passes into these energies. Stiff modes rule the phonons' mean energy, so the Huang–Rhys factor is a lower bound. The hole is taken from its band's edge, though by this method it first traps itself in this crystal, by 0.77 eV, which would lower the zero-phonon line by as much. In our tests in GaN, this method's emission peaks were 0.15 to 0.9 eV too low.", "At a charge of −1 the extra electrons spread widely from each of the search's usual starting structures that settled in PBEsol, whose conduction band lies too low. So four distorted starting structures were relaxed again at a k-point where that band lies 0.19 eV higher. None gave a settled structure with those electrons localised in the gap. A DX centre isn't ruled out.", "By this method an electron also traps itself in the perfect crystal, by 0.35 eV, so no more than the rest of its depth binds it to the defect.", "Cl₂ and O₂ are taken as no richer than at 1000 K and 1 bar, and all else is at 0 K. With the Fermi level less than 3.34 eV above the valence-band top its energy is below zero, so it would form until it had pushed the Fermi level back. No growth is in equilibrium with so unstable a crystal. Its own atoms' chemical potentials are on average 0.06 eV higher than those that are used, and one element's may be many times that, which would shift the formation energies, but not the levels. The supercell's shape and volume were held, and the strain around this Cl reaches its images, so the formation energies may be too high or too low.", "Only the nearest neighbours are listed, so longer bonds may be left out. HSE06 often makes so wide a gap too narrow, by a few tenths of an eV or, in the widest, by over 2 eV, so levels may lie further from one edge or both than is given, and one just inside the true gap may be missed. The edges' error also passes into the formation energies of charged states, and of those with a shallow or localised carrier."]}, "run_times": {"this_property": ["Our DFT code, r²SCAN single point (13 atoms, 48 k-points): 6 s on 4 vCPUs (AMD EPYC).", "Our DFT code, HSE06 single point with band energies (13 atoms, 30 k-points, bands at 6 k-points): 82 s on 16 vCPUs (AMD EPYC).", "Our DFT code, r²SCAN single point with band energies (13 atoms, 100 k-points, bands at 4 k-points): 10 s on 4 vCPUs (AMD EPYC).", "Our DFT code, r²SCAN DFPT Γ-point phonons, permittivity and Born charges with their ground state (13 atoms, 48 k-points, further k-points of its own for the field's response): 20 s on 16 vCPUs (AMD EPYC).", "pydefect, finite-size charge corrections, 15 runs: 2 to 3 s each on 4 vCPUs (AMD EPYC), summing to 36 s.", "Our DFT code, r²SCAN single point, 3 runs (65 atoms, 1 k-point): from 10 s to 23 s (charged cell) on 4 vCPUs (Intel Xeon), summing to 52 s.", "Our DFT code, r²SCAN single point with band energies (13 atoms, 100 k-points, bands at 15 k-points): 19 s on 4 vCPUs (Intel Xeon).", "Its runs, timed or not, include those on the perfect crystal, and any on an element, but not those behind its hull of competing phases."]}}